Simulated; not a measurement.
{"formula": "Ca2Au3Al4Ge2", "space_group": "Cmmm", "property": "Mössbauer parameters", "of": {"nucleus": "197Au"}, "method": {"name": "r²SCAN", "program": "dft", "known_error": "Those of linear gold(I) were 11 to 38% too small, and those of square-planar gold(III) up to 1.9 mm/s off, most of all where the measured one is near zero."}, "notes": ["Spin–orbit coupling is left out, which can move the gradients at and beside Au. In our tests it moved some heavy elements' by next to nothing, and Bi's in Bi₂Se₃ by over half.", "The line was fitted to shifts from −1.47 to +2.45 mm/s, so one outside that range may be further off."], "caution": "Some of these results are doubtful; see the notes after them.", "values": {"sites": {"Au1": {"isomer_shift_mm_per_s": null, "quadrupole_splitting_mm_per_s": 0.97, "Vzz_1e21_V_per_m2": 9.04, "asymmetry": 0.29, "Vzz_axis": "along b"}, "Au2": {"isomer_shift_mm_per_s": null, "quadrupole_splitting_mm_per_s": -1.08, "Vzz_1e21_V_per_m2": -9.76, "asymmetry": 0.51, "Vzz_axis": "along b (towards a neighbouring Ge)"}}}, "structure": {"cell": {"a": 4.167, "b": 24.799, "c": 4.286}, "sites": [["Ca", "4i", 0, 0.1748, 0], ["Au", "2a", 0, 0, 0], ["Au", "4j", 0, 0.3796, 0.5], ["Al", "4i", 0, 0.4384, 0], ["Al", "4j", 0, 0.0598, 0.5], ["Ge", "4j", 0, 0.2779, 0.5]], "relaxed_in": "r²SCAN", "starting_structure": "a calculated one, made by putting other elements into a structure from the Materials Project or the Crystallography Open Database and relaxing it with the learned potential PET-OMat"}, "ground_state": {"method": "r²SCAN", "program": "dft", "energy_above_hull_meV_per_atom": 0, "magnetic_order": "none"}, "notes_on_the_results": {"notes": ["The parameters are for atoms at rest. Velocities are for the γ ray of 77.3 keV. The splitting has the sign of eQVzz, for the ground level's tabulated quadrupole moment Q of +547 mb (Stone, IAEA, INDC(NDS)-0833, 2021). A site's number counts its element's sites in the structure's order.", "At Au1 the isomer shift comes out as +5.85 mm/s.", "At Au1, a coarser mesh of k-points changes the quadrupole splitting by 0.10 mm/s.", "At Au2 the isomer shift comes out as +5.00 mm/s.", "By Löwdin's projections in the DFT code, Au1's d orbitals hold 9.50 electrons, and dxy + dx²−y² − (dxz + dyz)/2 − dz² is −0.01, with z along the axis of Vzz; Au2's d orbitals hold 9.56 electrons, and dxy + dx²−y² − (dxz + dyz)/2 − dz² is +0.03, with z along the axis of Vzz. These counts move charge from anions to cations, so they compare only between sites with like neighbours, and to about 0.03 electron. A positive imbalance makes Vzz more positive, but uneven p orbitals, which aren't counted, often outweigh it.", "The isomer shift is against a source in Pt, from the density at the nucleus by a straight line that is fitted to the measured shifts of 12 sites. It misses those by nearly a fifth of their range, so the shift isn't given as a value."]}, "run_times": {"this_property": ["r²SCAN single point with electric field gradients (11 atoms, 810 k-points): 1.7 min on 4 vCPUs (Intel Xeon).", "r²SCAN single point with electric field gradients on a coarser k-mesh as a check (11 atoms, 480 k-points): 53 s on 4 vCPUs (Intel Xeon).", "r²SCAN single point (11 atoms, 480 k-points): 16 s on 16 vCPUs (AMD EPYC).", "Together these used 15 vCPU-minutes."]}}